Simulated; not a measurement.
{"formula": "BaMnBiF", "space_group": "P4/nmm", "property": "dielectric response", "method": {"name": "r²SCAN+rVV10 finite displacements for the vibrations and the Born charges, by forces and Berry phases, and PBEsol+U (U = 3.9 eV on Mn) perturbation theory for the electronic permittivity, at 0 K, in its magnetic order", "program": "dft", "known_error": "In our tests on magnetic insulators, nearly all with a U, PBEsol's electronic permittivity on its own structures was typically 17% above the measured one (17 crystals, whose mean errors ran from 5 to 40%), and in CrN, where it stood in as it does here, both permittivities were about 35% above those of one measured film."}, "notes": ["The indices and the reflectance, at normal incidence, hold well below the gap and above the vibrations, and the polarisability is by Clausius and Mossotti's relation. A single permittivity is a mean over directions, and the single index and the reflectance follow from the mean electronic permittivity. The principal indices are listed lowest first, and the birefringence is their spread.", "Tensors have x along a and y in the plane of a and b, and a Born tensor is that of the atom at its site's listed position, with a row for each direction of the field.", "The listed frequencies are harmonic, at Γ and transverse, with each degenerate set given once. Stability away from Γ wasn't calculated.", "The values leave out spin–orbit coupling.", "The remaining notes are on the crystal's structure and ground state.", "Without spin–orbit coupling, the gap in r²SCAN+rVV10 of a compound of Pb, Bi or Po can be far wider than the real one, as it is in PbTe and Bi₂Te₃.", "With spin–orbit coupling a gap in r²SCAN+rVV10 is usually too narrow, so it needn't be nearer the real one than the gap without.", "r²SCAN+rVV10 can choose the wrong magnetic order, or give one to a crystal that really has none."], "caution": "Some of these results are doubtful; see the notes after them.", "structure": {"origin_choice": 2, "cell": {"a": 4.526, "c": 9.79}, "sites": [["Ba", "2c", 0.25, 0.25, 0.358], ["Mn", "2a", 0.75, 0.25, 0], ["Bi", "2c", 0.25, 0.25, 0.8259], ["F", "2b", 0.75, 0.25, 0.5]], "relaxed_in": "r²SCAN+rVV10", "starting_structure": "a calculated one from the Open Quantum Materials Database"}, "values": {"static_permittivity": 14.3, "electronic_permittivity": 8.39, "ionic_permittivity": 5.92, "refractive_index": 2.9, "principal_refractive_indices": [2.429, 3.105, 3.105], "birefringence": 0.676, "reflectance_below_the_gap": 0.237, "electronic_polarisability_Å3_per_formula_unit": 17.0, "static_permittivity_tensor": [[14.3, 0, 0], [0, 14.3, 0], [0, 0, 14.4]], "electronic_permittivity_tensor": [[9.64, 0, 0], [0, 9.64, 0], [0, 0, 5.9]], "born_charges_e": [{"site": "Ba", "mean": 3.08, "tensor": [[2.74, 0, 0], [0, 2.74, 0], [0, 0, 3.76]]}, {"site": "Mn", "mean": 0.96, "tensor": [[1.33, 0, 0], [0, 1.33, 0], [0, 0, 0.21]]}, {"site": "Bi", "mean": -2.05, "tensor": [[-2.48, 0, 0], [0, -2.48, 0], [0, 0, -1.19]]}, {"site": "F", "mean": -1.98, "tensor": [[-1.59, 0, 0], [0, -1.59, 0], [0, 0, -2.77]]}], "infrared_active_frequencies_cm-1": [65, 66, 158, 192, 204, 238], "permittivity_that_each_adds": [1.38, 0.9, 0.77, 0.21, 1.4, 1.25], "other_optical_frequencies_cm-1": [57, 92, 94, 121, 153, 162, 200, 232], "highest_polar_longitudinal_frequency_cm-1": 310}, "ground_state": {"method": "r²SCAN+rVV10", "program": "dft", "energy_above_hull_meV_per_atom": 0, "magnetic_order": "antiferromagnetic"}, "notes_on_the_results": {"notes": ["Perturbation theory here doesn't take r²SCAN with spin, so the electronic permittivity is PBEsol+U's, on the same structure. HSE06 gave no electronic permittivity. The response to a field didn't converge with the k-points of our usual mesh, and no finer one was run. So PBEsol stood in for HSE06, with a U of 3.9 eV on Mn. In our tests PBEsol+U's value was 8 to 34% above HSE06's in seven magnets, and 81% in one with a narrow gap, so it doesn't compare well with another crystal's in HSE06.", "Of the 5.92 that the ions add to the mean permittivity, 1.40 comes from the vibration at 204 cm⁻¹ (kinetic energy 89% F and 11% Ba), 1.38 from that at 65 cm⁻¹ (61% Ba and 32% Bi) and 1.25 from that at 238 cm⁻¹ (87% F). The polar vibrations' mean frequency, weighted by what each adds and taken over inverse squares, is 97 cm⁻¹.", "The lowest optical vibration's kinetic energy is 76% Bi, 13% Mn and 10% Ba, and the highest one's 87% F.", "With so narrow a gap the electronic permittivity can be far off.", "Whether it has a gap depends on its magnetic state, since it is a metal in at least one other that was tried.", "The structure's symmetry forbids piezoelectricity.", "For comparison, the crystal was relaxed again and calculated wholly in PBEsol, with a U of 3.9 eV on Mn, without dispersion forces. Its volume there is 1.1% larger. That gives a mean electronic permittivity of 8.53 and a static one of 16.2, with the lowest vibration at 58 cm⁻¹. That relaxation, and any run in PBEsol with phonons or Berry phases, count in this record's times, but not in its values."]}, "run_times": {"this_property": ["r²SCAN+rVV10 finite-difference Γ-point phonons with their ground state (16 atoms, 64 k-points, spin-polarised): 11 min on 16 vCPUs (AMD EPYC).", "r²SCAN+rVV10 single point with Berry-phase polarisation, 11 runs (16 atoms, 128 k-points, spin-polarised): 1.9 to 4.6 min each on 16 vCPUs (AMD EPYC), summing to 42 min.", "HSE06 single point (16 atoms, 32 k-points, spin-polarised): 42 s on 16 vCPUs (AMD EPYC).", "HSE06 DFPT permittivity and Born charges with their ground state (16 atoms, 32 k-points, spin-polarised): 25 min on 32 vCPUs (AMD EPYC).", "PBEsol+U single point, 3 runs (16 atoms, spin-polarised): from 15 s (32 k-points) to 22 s (98 k-points) on 4 vCPUs (AMD EPYC), summing to 57 s.", "PBEsol+U single point with band energies, 2 runs (16 atoms, 98 k-points, bands at 64 k-points, spin-polarised): 21 to 29 s each on 16 vCPUs (AMD EPYC).", "PBEsol+U single point with band energies, 10 runs (16 atoms, 98 k-points, spin-polarised): from 20 s (bands at 6 k-points) to 25 s (bands at 9 k-points) on 4 vCPUs (AMD EPYC), summing to 3.8 min.", "PBEsol+U DFPT permittivity and Born charges with their ground state (16 atoms, 64 k-points, 784-point k-mesh for the field's response in a reduced basis, spin-polarised): 4.7 min on 16 vCPUs (AMD EPYC).", "PBEsol+U DFPT permittivity and Born charges with their ground state (16 atoms, 256 k-points, 1,024-point k-mesh for the field's response in a reduced basis, spin-polarised): 6.7 min on 32 vCPUs (AMD EPYC).", "PBEsol+U relaxation (16 atoms, 32 k-points, spin-polarised, 6 steps): 27 s on 4 vCPUs (AMD EPYC).", "PBEsol+U DFPT Γ-point phonons, permittivity and Born charges with their ground state (16 atoms, 50 k-points, 6×6×6 k-mesh for the field's response in a reduced basis, spin-polarised): 17 min on 16 vCPUs (AMD EPYC).", "Together these used 37 vCPU-hours."]}}